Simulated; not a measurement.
{"formula": "V3O2F5", "space_group": "Immm", "property": "phonon spectrum", "method": {"name": "harmonic phonons by finite displacements in r²SCAN+U", "program": "The DFT code for the forces and phonopy 4.13 for the interpolation, with our own scripts for the force constants and sums", "known_error": "In our tests of r²SCAN on magnetic insulators, mostly with a U, the highest optical frequency at Γ, without any longitudinal shift, was typically 1% from the measured one and at worst 35% (17 crystals), and the entropy, which lacks the spins' part, up to 22% too low (4)."}, "notes": ["The force constants are from frozen waves at 5 distinct wavevectors, on a superlattice that is at least 12 Å across.", "The LO–TO splitting is from Born charges and ε∞ found by perturbation theory with PBEsol+U, on the crystal as relaxed in PBEsol+U, with a U of 2.4 eV on V, so the longitudinal modes and the highest frequency are less sure than the rest.", "The optical frequencies at Γ are without the shift of the longitudinal modes.", "The sums over the modes are given whether or not the crystal survives to each temperature, and leave out anharmonicity, thermal expansion and the spins' part.", "An instability between the calculated wavevectors could be missed, as could a weak one to a uniform strain.", "The Debye temperature is that of a Debye spectrum with the same mean frequency, and can lie far from the usual one, which rests on the sound waves.", "Wavevectors q are in the reciprocal axes of the conventional cell.", "The remaining notes are on the crystal's structure and ground state.", "In our tests on five chlorides and bromides, the gap in r²SCAN with a U was up to 1.5 eV too narrow. We have tested no fluoride, whose gap may be several eV too narrow.", "r²SCAN+U can choose the wrong magnetic order, or give one to a crystal that really has none."], "caution": "Some of these results are doubtful; see the notes after them.", "structure": {"cell": {"a": 6.278, "b": 7.371, "c": 13.608}, "sites": [["V", "4i", 0, 0, 0.1155], ["V", "8k", 0.25, 0.25, 0.25], ["O", "8m", 0.2249, 0, 0.2088], ["F", "4e", 0.1931, 0, 0], ["F", "8l", 0, 0.219, 0.3338], ["F", "8l", 0, 0.2775, 0.149]], "relaxed_in": "r²SCAN+U (U = 1 eV on V)", "starting_structure": "a calculated one from the Alexandria database"}, "values": {"has_imaginary_modes": null, "highest_frequency_cm-1": 742, "optical_frequencies_at_gamma_cm-1": [73, 86, 100, 102, 147, 148, 164, 167, 179, 208, 214, 215, 226, 228, 230, 233, 269, 284, 291, 300, 303, 306, 308, 311, 315, 320, 327, 333, 338, 355, 364, 369, 375, 379, 389, 391, 401, 403, 412, 413, 429, 432, 440, 456, 467, 504, 515, 517, 532, 550, 555, 567, 572, 632, 637, 692, 718], "highest_longitudinal_frequency_at_gamma_cm-1": 738, "frequencies_at_zone_boundary_cm-1": {"q = (0, 0, 1)": [19, 24, 84, 85, 89, 99, 109, 116, 149, 151, 153, 192, 202, 204, 213, 225, 234, 235, 238, 259, 273, 283, 302, 303, 305, 307, 312, 322, 322, 327, 327, 333, 362, 372, 379, 380, 381, 401, 403, 404, 409, 416, 427, 432, 446, 447, 449, 472, 514, 518, 534, 546, 550, 550, 566, 583, 620, 676, 692, 719], "q = (0, 1/2, 1/2)": [28, 73, 76, 85, 99, 121, 122, 134, 137, 146, 195, 196, 202, 204, 211, 226, 237, 237, 246, 276, 286, 291, 303, 307, 310, 310, 318, 321, 323, 323, 324, 358, 364, 366, 367, 374, 375, 387, 406, 412, 413, 414, 418, 419, 426, 431, 450, 459, 478, 504, 526, 528, 529, 533, 613, 650, 667, 669, 732, 732], "q = (1/2, 0, 1/2)": [48, 86, 87, 87, 100, 106, 124, 131, 137, 151, 167, 190, 195, 206, 218, 224, 224, 236, 243, 254, 274, 278, 284, 296, 311, 317, 317, 320, 326, 326, 334, 344, 363, 366, 376, 389, 401, 402, 405, 413, 421, 424, 425, 426, 434, 462, 465, 467, 485, 485, 513, 516, 558, 558, 612, 612, 630, 647, 707, 707], "q = (1/2, 1/2, 0)": [62, 82, 88, 101, 117, 123, 125, 127, 144, 162, 186, 188, 198, 207, 208, 222, 229, 235, 238, 263, 283, 291, 292, 306, 312, 313, 315, 318, 334, 334, 350, 350, 359, 361, 378, 385, 388, 400, 402, 410, 411, 417, 418, 431, 432, 454, 459, 468, 476, 479, 481, 502, 539, 549, 609, 640, 693, 696, 700, 707]}, "dispersion_cm-1": {"(ζ, 0, 0)": {"ζ = 0": [0, 0, 0, 73, 86, 100, 103, 147, 148, 164, 167, 179, 208, 215, 226, 226, 230, 233, 243, 269, 284, 291, 300, 303, 306, 308, 311, 315, 327, 331, 333, 338, 359, 364, 369, 375, 379, 389, 391, 401, 403, 412, 429, 432, 440, 454, 455, 491, 504, 515, 517, 532, 550, 567, 572, 632, 637, 647, 692, 718], "ζ = 1/2*": [49, 79, 82, 95, 98, 107, 126, 130, 136, 149, 171, 188, 195, 206, 218, 223, 224, 234, 241, 261, 274, 278, 279, 298, 313, 316, 317, 318, 326, 326, 339, 339, 364, 366, 387, 388, 400, 403, 403, 414, 415, 421, 426, 426, 430, 464, 468, 472, 476, 491, 510, 517, 553, 562, 607, 619, 630, 645, 705, 710], "ζ = 1": [19, 24, 84, 85, 89, 99, 109, 116, 149, 151, 153, 192, 202, 204, 213, 225, 234, 235, 238, 259, 273, 283, 302, 303, 305, 307, 312, 322, 322, 327, 327, 333, 362, 372, 379, 380, 381, 401, 403, 404, 409, 416, 427, 432, 446, 447, 449, 472, 514, 518, 534, 546, 550, 550, 566, 583, 620, 676, 692, 719]}, "(0, ζ, 0)": {"ζ = 0": [0, 0, 0, 75, 86, 100, 102, 147, 148, 164, 167, 179, 208, 214, 226, 228, 230, 233, 233, 275, 284, 291, 300, 303, 306, 308, 311, 315, 320, 328, 338, 355, 364, 369, 375, 375, 379, 389, 391, 401, 403, 412, 413, 429, 432, 440, 456, 467, 504, 515, 517, 532, 550, 555, 572, 632, 637, 692, 718, 738], "ζ = 1/2*": [31, 71, 75, 77, 99, 121, 122, 131, 134, 158, 196, 197, 202, 203, 203, 226, 237, 239, 246, 280, 284, 292, 303, 307, 309, 311, 318, 321, 321, 325, 325, 357, 364, 366, 370, 374, 374, 387, 406, 412, 413, 414, 417, 417, 429, 432, 449, 459, 478, 505, 523, 524, 533, 536, 617, 646, 666, 670, 723, 741], "ζ = 1": [19, 24, 84, 85, 89, 99, 109, 116, 149, 151, 153, 192, 202, 204, 213, 225, 234, 235, 238, 259, 273, 283, 302, 303, 305, 307, 312, 322, 322, 327, 327, 333, 362, 372, 379, 380, 381, 401, 403, 404, 409, 416, 427, 432, 446, 447, 449, 472, 514, 518, 534, 546, 550, 550, 566, 583, 620, 676, 692, 719]}, "(0, 0, ζ)": {"ζ = 0": [0, 0, 0, 73, 86, 100, 102, 147, 148, 164, 167, 179, 208, 214, 215, 228, 228, 230, 233, 269, 284, 291, 300, 303, 306, 308, 311, 315, 320, 327, 333, 338, 355, 367, 369, 375, 379, 389, 401, 403, 412, 413, 429, 432, 435, 455, 462, 467, 504, 517, 528, 550, 555, 565, 567, 572, 637, 662, 692, 718], "ζ = 1/2*": [16, 18, 61, 79, 85, 99, 105, 133, 148, 158, 165, 178, 209, 212, 220, 222, 232, 232, 234, 265, 278, 283, 302, 302, 303, 307, 312, 321, 321, 327, 330, 333, 364, 371, 377, 377, 380, 387, 401, 403, 414, 414, 427, 432, 442, 452, 458, 467, 509, 516, 531, 550, 550, 559, 566, 579, 626, 672, 692, 719], "ζ = 1": [19, 24, 84, 85, 89, 99, 109, 116, 149, 151, 153, 192, 202, 204, 213, 225, 234, 235, 238, 259, 273, 283, 302, 303, 305, 307, 312, 322, 322, 327, 327, 333, 362, 372, 379, 380, 381, 401, 403, 404, 409, 416, 427, 432, 446, 447, 449, 472, 514, 518, 534, 546, 550, 550, 566, 583, 620, 676, 692, 719]}}, "density_of_states": {"bin_width_cm-1": 40, "percent_of_modes": [1, 3, 7, 5, 5, 8, 6, 11, 8, 10, 11, 6, 5, 4, 1, 3, 3, 3, 1]}, "mean_frequency_cm-1": 344, "mean_frequency_by_element_cm-1": {"V": 297, "O": 479, "F": 318}, "debye_temperature_of_the_mean_frequency_K": 660, "widest_gap_cm-1": 0, "zero_point_energy_meV_per_atom": 63.9, "vibrational_free_energy_meV_per_atom": {"50 K": 64, "100 K": 62, "200 K": 54, "298 K": 38, "600 K": -49, "1000 K": -219}, "vibrational_entropy_J_per_K_mol_atoms": {"50 K": 1.3, "100 K": 4.5, "200 K": 12.3, "298 K": 19.3, "600 K": 34.5, "1000 K": 46.7}, "isochoric_heat_capacity_J_per_K_mol_atoms": {"50 K": 2.5, "100 K": 7.3, "200 K": 15.4, "298 K": 19.5, "600 K": 23.3, "1000 K": 24.3}, "isochoric_specific_heat_at_298_K_J_per_g_K": 0.696, "mean_on_site_force_constant_N_per_m": {"V": 343, "O": 250, "F": 132}, "rms_displacement_along_one_axis_at_298_K_Å": null, "rms_displacement_along_one_axis_at_0_K_Å": null, "rms_displacement_by_axis_at_298_K_Å": null}, "ground_state": {"method": "r²SCAN+U", "program": "dft", "energy_above_hull_meV_per_atom": 115, "magnetic_order": "antiferromagnetic", "kind_of_order_is_decided_in_this_method": false}, "notes_on_the_results": {"notes": ["No mode is imaginary at the wavevectors that were calculated. Between them the interpolation dips to 3i cm⁻¹ in a few modes, which is probably its own error.", "The zone's boundary is listed only where a wave doubles the cell. The softest mode there has 55% of its kinetic energy on V, 32% on F and 13% on O, and moves the atoms mostly along a.", "The spectrum has no gap wider than 6 cm⁻¹.", "The displacements are unsettled and may be far off, and the sums at 50 to 200 K are less sure than the rest, since they rest on the longest waves, which the interpolation makes too soft.", "A mode at Γ or on the zone's boundary is too soft, beside the calculation's noise, to be sure of its frequency or that it's real.", "The forces are those of its calculated antiferromagnetic order at 0 K.", "The dispersion's lines are in the reciprocal axes of the conventional cell, and run from Γ up to the wave that doubles the primitive cell. A point with * is interpolated, which is least sure for the lowest branches, and can make a real mode imaginary. At ζ = 0 the longitudinal modes have their shift for that direction. Here the interpolation may well make the lowest modes too soft.", "The remaining notes are on the crystal's structure and ground state.", "The magnetic order is undecided, since the lowest states are too close to rank with confidence.", "The gap depends on the order: in r²SCAN+U and on the same k-points, another state, with a net moment of 6.0 μB per formula unit, has a gap that is 0.14 eV narrower."]}, "run_times": {"this_property": ["r²SCAN+U single point, 85 runs (spin-polarised): from 32 s (40 atoms, 96 k-points) to 9.8 min (80 atoms, 48 k-points) on 16 vCPUs, summing to 5.0 h.", "PBEsol+U single point, 2 runs (40 atoms, 18 k-points, spin-polarised): 28 to 34 s each on 4 vCPUs (Intel Xeon).", "PBEsol+U single point (40 atoms, 64 k-points, spin-polarised): 18 s on 16 vCPUs (AMD EPYC).", "PBEsol+U search for the lowest filling of the orbitals (40 atoms, 4 k-points, spin-polarised, light settings): 3.5 min on 4 vCPUs (Intel Xeon).", "PBEsol+U relaxation (40 atoms, 36 k-points, spin-polarised, 4 steps): 13 s on 16 vCPUs (AMD EPYC).", "PBEsol+U single point with band energies, 2 runs (40 atoms, 64 k-points, spin-polarised): 46 s (bands at 73 k-points) and 46 s (bands at 19 k-points) on 16 vCPUs.", "PBEsol+U DFPT permittivity and Born charges with their ground state (40 atoms, 48 k-points, further k-points of its own for the field's response, spin-polarised): 1.8 min on 16 vCPUs (AMD EPYC).", "phonopy, phonon spectrum and thermal properties from given force constants (20 atoms): 19 s on 4 vCPUs (Intel Xeon).", "phonopy, phonon density of states from given force constants (20 atoms): 4 s on 4 vCPUs (AMD EPYC).", "phonopy, phonon dispersion from given force constants (20 atoms): 2 s on 4 vCPUs (Intel Xeon).", "Together these used 81 vCPU-hours."]}}